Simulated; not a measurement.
{"formula": "LuCo2CmO6", "space_group": "Pmc2_1", "property": "orbital make-up of the electronic states", "method": {"name": "r²SCAN+U (U = 2.3 eV on Co), with Löwdin's projections of the states", "program": "our DFT code", "known_error": "In our tests on eleven compounds of Cr to Ni, VASP's U, which acts on other orbitals than our DFT code's, gave the d states 1 to 9 points more of the valence edge, in one made the lowest empty state another band's, and moved the d states' centre up by up to 0.4 eV and the anion's p down by up to 0.6 in the five where those were compared, while another choice of orbitals often changes a share by 10 to 60% of itself."}, "notes": ["Our DFT code projects the states on free atoms' orbitals, made orthogonal by Löwdin's method, and our own script averages over energy, so counts and shares are approximate.", "A shell's centre is the mean energy of the middle 80% of its filled states, over all its element's atoms, and its marks are the means around their 10% and 90% points. Its count includes its share of the bonds, so a formally empty shell has one too.", "What a shell has below the lowest energy that is counted, as in the 2s bands of N, O and F, is left out, so its count can be short.", "Energies are from the valence-band top, and states are counted down to −12 eV. A shell may have gaps between its marks, so its centre is a mean and needn't be a level. Weight in a distant band can pull a mark far out, and the centre too.", "The U lowers the filled states of the shell that it acts on and raises the empty ones, so these figures depend on its size.", "In reality the 5f states of Cm are much changed by spin–orbit coupling and by correlation, which are left out, so their figures are only a rough guide.", "The shares of the highest filled and the lowest empty state are means over any states that are degenerate with them. Those within 0.3 eV can differ, since a flatter band nearby can outweigh that state.", "The rest of the states lies in shells that aren't named, such as most elements' outer s, or in no orbital, as between the atoms. Most metals' empty p shells aren't projected on, so their neighbours' counts and shares take in part of that weight.", "The d shells of Lu and Cm are wide enough to take in part of the neighbours' states, so their weight in the filled states can be too high.", "r²SCAN puts Lu's filled 4f levels too high, so their centre is too shallow.", "These states are calculated without spin–orbit coupling, which would split Lu 4f.", "The remaining notes are on the crystal's structure and ground state.", "Nearly all the compounds of Cm from which the hull is built are copies of like elements' compounds, so a missing competing phase is likelier than usual.", "In our tests on oxides, the gap in r²SCAN with a U missed measured ones by 0.5 eV on average, and was about as often too wide as too narrow.", "With spin–orbit coupling a gap in r²SCAN+U is usually too narrow, so it needn't be nearer the real one than the gap without.", "r²SCAN+U can choose the wrong magnetic order, or give one to a crystal that really has none."], "structure": {"cell": {"a": 7.456, "b": 5.186, "c": 5.421}, "sites": [["Lu", "2a", 0, 0.2312, 0], ["Co", "4c", 0.2429, 0.2528, 0.4307], ["Cm", "2b", 0.5, 0.2642, 0.8712], ["O", "2a", 0, 0.3563, 0.3969], ["O", "2b", 0.5, 0.1706, 0.445], ["O", "4c", 0.1913, 0.0512, 0.7276], ["O", "4c", 0.2874, 0.4455, 0.1311]], "relaxed_in": "r²SCAN+U (U = 2.3 eV on Co)", "starting_structure": "a guess, made by putting other elements into another crystal's structure, with its cell estimated from like compounds, by learned potentials and a fit to DFT's volumes"}, "values": {"filled_shells": {"Lu 5d": {"electrons_per_atom": 1.2, "centre_eV": -3.79, "lower_mark_eV": -6.0, "upper_mark_eV": -1.4}, "Lu 4f": {"electrons_per_atom": 14.0, "centre_eV": -2.55, "lower_mark_eV": -3.0, "upper_mark_eV": -2.1}, "Co 3d": {"electrons_per_atom": 7.1, "centre_eV": -3.11, "lower_mark_eV": -5.5, "upper_mark_eV": -1.1}, "Cm 6d": {"electrons_per_atom": 1.2, "centre_eV": -3.71, "lower_mark_eV": -5.9, "upper_mark_eV": -1.1}, "Cm 5f": {"electrons_per_atom": 7.1, "centre_eV": -0.74, "lower_mark_eV": -2.2, "upper_mark_eV": -0.2}, "O 2p": {"electrons_per_atom": 4.9, "centre_eV": -3.26, "lower_mark_eV": -5.7, "upper_mark_eV": -1.0}}, "shares_within_0.3_eV_of_the_valence_band_top_percent": {"Cm 5f": 64, "O 2p": 27, "Co 3d": 5, "Cm 6d": 1, "the rest": 1}, "shares_within_0.3_eV_of_the_conduction_band_bottom_percent": {"Co 3d": 81, "O 2p": 12, "the rest": 5}, "shares_of_the_highest_filled_state_percent": {"Cm 5f": 62, "O 2p": 30, "Co 3d": 4, "Cm 6d": 1, "the rest": 2}, "shares_of_the_lowest_empty_state_percent": {"Co 3d": 82, "O 2p": 12, "the rest": 5}}, "ground_state": {"method": "r²SCAN+U", "program": "our DFT code", "energy_above_hull_meV_per_atom": 43, "magnetic_order": "antiferromagnetic"}, "run_times": {"this_property": ["Our DFT code, r²SCAN+U single point with density of states (20 atoms, 100 k-points, 880-point k-mesh for the density of states, spin-polarised): 3.1 min on 16 vCPUs (AMD EPYC)."]}}